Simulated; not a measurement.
{"property": "hyperfine couplings of a paramagnetic defect, as ESR and ENDOR would see them", "host": "θ-Al₂O₃", "formula": "Al2O3", "defect": "N on a site of O next to an interstitial H", "symbol": "N_O–H_i", "charge": -1, "spin_S": "1/2", "lies_on": "site 1 of O's 3 kinds (3 Al at a mean 1.83 Å in the crystal)", "method": "Every coupling is calculated by DFT, and not measured, in the plane-wave PAW program VASP 6.6.1 (a patched build), with the tensors as in Szász, Hornos, Marsman and Gali (Phys. Rev. B 88, 075202). Each is under its method's name: the screened hybrid HSE06; DD-PBE0, an unscreened hybrid with a share of 1/ε∞ = 0.332 of exact exchange (with ε∞ from r²SCAN in our DFT code); the meta-GGA r²SCAN; or the GGA PBEsol. With less exact exchange a trapped carrier tends to spread further. The cell has 190 sites, on r²SCAN's lattice from our DFT code, with the Γ point alone, a cutoff of 400 eV and the PAW files Al_GW, H, N and O. The starting structure and the spin came from an earlier search over sites, shapes and spins, in r²SCAN and HSE06 in our DFT code. HSE06 relaxed it at that spin, aiming at forces under 0.05 eV/Å. Each method was then made self-consistent at that one structure and spin, from HSE06's orbitals. The contact term includes VASP's perturbative term for the core's polarisation at N and O, which VASP finds with a GGA's potential in every method. It leaves out the frozen core's polarisation at Al. The calculation is scalar-relativistic, with no spin–orbit coupling, and so has no g shift and no orbital term. It has no vibrations either. Nuclear spins, moments and abundances are from EasySpin's table, after Stone (IAEA INDC(NDS)-0658 and 0650).", "lab_check": "For nuclei other than transition-metal guests' own, the method passed its check against 73 measured couplings of 45 centres: HSE06's median error in a coupling's size was 7%, with 65 within 30%. DD-PBE0's was 7%, r²SCAN's 10% and PBEsol's 19%. HSE06's median error in 16 measured quadrupole couplings' sizes was 8%, and 58 of 71 centres had the point group of their source's model. Signs weren't checked, and many of the measured values were read from abstracts or from others' tables. Another 8 measured centres have no finished calculation.", "known_error": "In tests in HSE06 on a few centres, the largest coupling of the atom with the most spin changed by up to 7% in a cell twice as large (5 centres, in SiC, AlN, Si₃N₄ and HfO₂), by up to 3% with a higher cutoff and finer grids (9 centres), and by under 1% when relaxed further (10). In the first two of those tests, weaker couplings changed by up to 11% and 6%. All of those were at the Γ point. For five more centres in smaller cells of InGaZnO₄, In₂O₃ and ZnO, three of them at a mean-value point, the higher cutoff and finer grids changed none by over 4%. In narrower gaps the spin reaches further, and the errors are larger: for Se⁺ in Si, in PBEsol, 512 sites on a mesh changed the nearest Si's coupling by about 20%, and a weaker one by over a factor of two. Each PAW file was tested on a few small radicals or free ions, against all-electron X2C in PySCF in the same functional, with the coupling's operator by our own code. Each isotope below has VASP's error in a for the worst test with s-like spin, and for the worst with pure p or d spin, whose a comes from polarisation alone, where there was such a test. Those errors are percentages of the all-electron HSE06 value, and a positive one lies on the side away from zero. With p or d spin, much of r²SCAN's and PBEsol's difference from HSE06 in a is this error in the core's treatment, so b and the atoms' spins compare the functionals more fairly. The field gradients weren't tested in that way. Quadrupole couplings of B, Zn, Ga, Ge and In may be somewhat off. Searching 61 defects again, with three times the random moves, found a lower state at 7 of their 183 stable charges (4%).", "definitions": "Couplings are for H = S·A·I, with the state's whole spin S, and include the sign of the isotope's magnetic moment. The isotropic part a is the contact term. The axial part b is half of the dipolar principal value of largest size, so an axial tensor has a + 2b along its axis and a − b across it. At g = 2, 28.0 MHz splits a line by 1 mT. Vzz is the electric field gradient's principal value of largest size, and η is |Vxx − Vyy|/|Vzz|. In the methods other than HSE06, b and Vzz are from the principal values whose axes lie nearest to HSE06's. An atom's spin is the net spin, in electrons, of all the space that is nearer to it than to any other atom, so a vacancy's is shared among its neighbours. The parts by angular momentum are those within its PAW sphere, which misses much of a diffuse orbital and can take in some of a neighbour's. Places are in Å from the defect's middle. They and the axes are in the Cartesian frame of the primitive cell below. A small v is a vacancy.", "notes": ["In the search this charge was never the lowest, at any Fermi level in the gap, so it would be seen only out of equilibrium, as after light or irradiation.", "The quadrupole coupling of Al may be somewhat too small, through its PAW file."], "structure_in_HSE06": {"in_words": "One H lies between the sites, with 1 N at 1.09 Å, 5 Al at 2.17 to 2.36 Å and 4 O at 2.38 to 2.39 Å. One N lies on a 3-fold site of O, with 1 H at 1.09 Å and 3 Al at 1.80 to 1.91 Å. Those two atoms are 1.09 Å apart.", "atoms_as_element_x_y_z_spin": ["H 0.54 0.00 0.02 0.27", "N -0.54 0.00 -0.02 0.12", "Al -1.00 0.00 -1.76 0.01", "Al -0.88 1.47 1.15 0.00", "Al -0.89 -1.47 1.15 0.00", "Al 2.21 -1.31 0.50 0.14", "Al 2.21 1.32 0.50 0.14", "O 1.90 -1.49 -1.26 0.04", "O 0.95 -1.50 1.83 0.03", "O 0.95 1.50 1.83 0.03", "O 1.90 1.49 -1.26 0.04", "O -1.04 0.00 2.55 0.00"]}, "spin_on_all_atoms_by_element": {"HSE06": {"Al": 0.34, "H": 0.27, "N": 0.12, "O": 0.26}, "DD-PBE0": {"Al": 0.34, "H": 0.27, "N": 0.13, "O": 0.26}, "r²SCAN": {"Al": 0.34, "H": 0.26, "N": 0.12, "O": 0.27}, "PBEsol": {"Al": 0.36, "H": 0.21, "N": 0.1, "O": 0.33}}, "isotopes": {"¹H": {"I": "1/2", "γ/2π_MHz/T": 42.577, "natural_abundance_percent": 99.9885, "tests_on_radicals": {"with s-like spin": {"all_electron_a_in_HSE06_MHz": 1440, "VASP's_error_percent": {"HSE06": 0, "r²SCAN": 1, "PBEsol": 0}}}}, "¹⁴N": {"I": "1", "γ/2π_MHz/T": 3.078, "Q_barn": 0.02044, "natural_abundance_percent": 99.632, "tests_on_radicals": {"with s-like spin": {"all_electron_a_in_HSE06_MHz": 127, "VASP's_error_percent": {"HSE06": 2, "r²SCAN": 13, "PBEsol": 5}}, "with pure p spin": {"all_electron_a_in_HSE06_MHz": 26.2, "VASP's_error_percent": {"HSE06": 6, "r²SCAN": 67, "PBEsol": 22}}, "VASP's_error_in_b_in_HSE06_percent": 3}}, "²⁷Al": {"I": "5/2", "γ/2π_MHz/T": 11.103, "Q_barn": 0.1466, "natural_abundance_percent": 100.0, "tests_on_radicals": {"with s-like spin": {"all_electron_a_in_HSE06_MHz": 640, "VASP's_error_percent": {"HSE06": -1, "r²SCAN": -5, "PBEsol": 0}}, "with pure p spin": {"all_electron_a_in_HSE06_MHz": -118, "VASP's_error_percent": {"HSE06": 4, "r²SCAN": 11, "PBEsol": -4}}, "VASP's_error_in_b_in_HSE06_percent": 0}}, "¹⁷O": {"I": "5/2", "γ/2π_MHz/T": -5.774, "Q_barn": -0.0256, "natural_abundance_percent": 0.038, "tests_on_radicals": {"with s-like spin": {"all_electron_a_in_HSE06_MHz": -275, "VASP's_error_percent": {"HSE06": 3, "r²SCAN": 15, "PBEsol": 6}}, "with pure p spin": {"all_electron_a_in_HSE06_MHz": -58.8, "VASP's_error_percent": {"HSE06": 5, "r²SCAN": 69, "PBEsol": 19}}, "VASP's_error_in_b_in_HSE06_percent": 2}}}, "about_the_shells": "No symmetry was imposed on the runs. The approximate point group has those of the crystal's operations that keep the nearby atoms within 0.07 Å (0.2 Å in a flexible network, if its bonds match), and the main spins and their couplings within 15%, in HSE06 or on a mesh if one was run. Spins and tensors are averaged over it, since the supercell and its k-point often have less symmetry than the defect. Where they split like nuclei by more than that, the group found is too low. A shell is the nuclei of one element that lie about as far from the defect's middle and whose principal values match within about 5% of the largest, by symmetry or by chance. Its values are their mean, and its place, neighbours and axis are those of one of them. Only the defect's own atoms, those with the most spin and the most strongly coupled are given, and none that lies nearly as close to the defect's image in the next cell. The values are for one frozen structure, whose spin can be gathered on fewer atoms than ESR finds. A real centre that hops or tunnels between like distortions shows their average, and one on another of the host's sites may differ.", "approximate_point_group": "Cs", "shells": [{"nucleus": "¹H", "count": 1, "role": "the defect's own and the one with the most spin in HSE06", "place_Å": "0.54 0.00 0.02", "neighbours": "1 N at 1.09 Å", "spin_on_each_atom": {"HSE06": 0.268, "DD-PBE0": 0.274, "r²SCAN": 0.259, "PBEsol": 0.213}, "spin_in_its_sphere_in_HSE06": {"s": 0.002, "p": 0.022}, "isotropic_a_MHz": {"HSE06": -1.16, "DD-PBE0": -7.89, "r²SCAN": 9.98, "PBEsol": 15.4}, "axial_b_MHz": {"HSE06": 33.8, "DD-PBE0": 35.2, "r²SCAN": 34.0, "PBEsol": 25.7}, "principal_values_in_HSE06_MHz": [66.5, -37.0, -33.0], "axis_of_b_in_HSE06": "0.98 0.00 0.18"}, {"nucleus": "¹⁴N", "count": 1, "role": "the defect's own", "place_Å": "-0.54 0.00 -0.02", "from_the_nearest_atom_with_the_most_spin_Å": 1.09, "neighbours": "1 H at 1.09 Å and 3 Al at 1.80 to 1.91 Å", "spin_on_each_atom": {"HSE06": 0.125, "DD-PBE0": 0.129, "r²SCAN": 0.124, "PBEsol": 0.097}, "spin_in_its_sphere_in_HSE06": {"s": 0.017, "p": 0.081}, "isotropic_a_MHz": {"HSE06": 51.1, "DD-PBE0": 51.7, "r²SCAN": 52.8, "PBEsol": 45.6}, "core's_part_of_a_in_HSE06_MHz": -5.67, "axial_b_MHz": {"HSE06": 6.46, "DD-PBE0": 6.74, "r²SCAN": 6.43, "PBEsol": 4.89}, "principal_values_in_HSE06_MHz": [64.0, 44.6, 44.6], "axis_of_b_in_HSE06": "1.00 0.00 0.06", "quadrupole_coupling_eQVzz/h_MHz": {"HSE06": 1.7, "DD-PBE0": 1.65, "r²SCAN": 1.87, "PBEsol": 2.03}, "η_in_HSE06": 0.07}, {"nucleus": "²⁷Al", "count": 2, "place_Å": "2.21 1.32 0.50", "from_the_nearest_atom_with_the_most_spin_Å": 2.18, "neighbours": "4 O at 1.78 to 1.84 Å", "spin_on_each_atom": {"HSE06": 0.138, "DD-PBE0": 0.141, "r²SCAN": 0.132, "PBEsol": 0.111}, "spin_in_its_sphere_in_HSE06": {"s": 0.027, "p": 0.04, "d": 0.02}, "isotropic_a_MHz": {"HSE06": 247, "DD-PBE0": 247, "r²SCAN": 239, "PBEsol": 226}, "axial_b_MHz": {"HSE06": 19.1, "DD-PBE0": 19.8, "r²SCAN": 18.3, "PBEsol": 14.3}, "principal_values_in_HSE06_MHz": [285, 228, 228], "axis_of_b_in_HSE06": "0.60 0.79 0.13", "quadrupole_coupling_eQVzz/h_MHz": {"HSE06": 3.58, "DD-PBE0": 3.7, "r²SCAN": 3.44, "PBEsol": 3.16}, "η_in_HSE06": 0.24}, {"nucleus": "¹⁷O", "count": 1, "place_Å": "3.35 0.00 0.85", "from_the_nearest_atom_with_the_most_spin_Å": 2.93, "neighbours": "3 Al at 1.78 Å", "spin_on_each_atom": {"HSE06": 0.07, "DD-PBE0": 0.072, "r²SCAN": 0.069, "PBEsol": 0.059}, "spin_in_its_sphere_in_HSE06": {"s": 0.013, "p": 0.039}, "isotropic_a_MHz": {"HSE06": -125, "DD-PBE0": -126, "r²SCAN": -126, "PBEsol": -112}, "core's_part_of_a_in_HSE06_MHz": 4.9, "axial_b_MHz": {"HSE06": -8.98, "DD-PBE0": -9.31, "r²SCAN": -8.91, "PBEsol": -7.05}, "principal_values_in_HSE06_MHz": [-143, -117, -116], "axis_of_b_in_HSE06": "0.96 0.00 0.29", "quadrupole_coupling_eQVzz/h_MHz": {"HSE06": 2.94, "DD-PBE0": 2.91, "r²SCAN": 2.85, "PBEsol": 3.0}, "η_in_HSE06": 0.33}, {"nucleus": "²⁷Al", "count": 1, "place_Å": "5.11 0.00 1.11", "from_the_nearest_atom_with_the_most_spin_Å": 4.69, "neighbours": "6 O at 1.78 to 2.03 Å", "spin_on_each_atom": {"HSE06": 0.013, "DD-PBE0": 0.013, "r²SCAN": 0.013, "PBEsol": 0.013}, "spin_in_its_sphere_in_HSE06": {"s": 0.008, "p": 0.005, "d": 0.001}, "isotropic_a_MHz": {"HSE06": 75.1, "DD-PBE0": 69.8, "r²SCAN": 78.5, "PBEsol": 86.3}, "axial_b_MHz": {"HSE06": 2.55, "DD-PBE0": 2.63, "r²SCAN": 2.46, "PBEsol": 1.93}, "principal_values_in_HSE06_MHz": [80.2, 72.6, 72.6], "axis_of_b_in_HSE06": "1.00 0.00 0.04", "quadrupole_coupling_eQVzz/h_MHz": {"HSE06": -8.77, "DD-PBE0": -8.92, "r²SCAN": -8.37, "PBEsol": -7.93}, "η_in_HSE06": 0.49}, {"nucleus": "¹⁷O", "count": 2, "place_Å": "1.90 1.49 -1.26", "from_the_nearest_atom_with_the_most_spin_Å": 2.39, "neighbours": "3 Al at 1.79 to 1.86 Å", "spin_on_each_atom": {"HSE06": 0.037, "DD-PBE0": 0.038, "r²SCAN": 0.036, "PBEsol": 0.033}, "spin_in_its_sphere_in_HSE06": {"s": 0.007, "p": 0.02}, "isotropic_a_MHz": {"HSE06": -68.8, "DD-PBE0": -67.9, "r²SCAN": -69.3, "PBEsol": -68.5}, "core's_part_of_a_in_HSE06_MHz": 2.34, "axial_b_MHz": {"HSE06": -4.69, "DD-PBE0": -4.86, "r²SCAN": -4.72, "PBEsol": -3.74}, "principal_values_in_HSE06_MHz": [-78.2, -64.3, -63.9], "axis_of_b_in_HSE06": "-0.20 -0.64 0.74", "quadrupole_coupling_eQVzz/h_MHz": {"HSE06": 2.93, "DD-PBE0": 2.92, "r²SCAN": 2.79, "PBEsol": 2.83}, "η_in_HSE06": 0.08}, {"nucleus": "¹⁷O", "count": 2, "place_Å": "0.95 1.50 1.83", "from_the_nearest_atom_with_the_most_spin_Å": 2.38, "neighbours": "4 Al at 1.84 to 2.00 Å", "spin_on_each_atom": {"HSE06": 0.033, "DD-PBE0": 0.034, "r²SCAN": 0.032, "PBEsol": 0.029}, "spin_in_its_sphere_in_HSE06": {"s": 0.006, "p": 0.016}, "isotropic_a_MHz": {"HSE06": -56.2, "DD-PBE0": -55.0, "r²SCAN": -56.6, "PBEsol": -57.8}, "core's_part_of_a_in_HSE06_MHz": 1.98, "axial_b_MHz": {"HSE06": -3.99, "DD-PBE0": -4.14, "r²SCAN": -4.0, "PBEsol": -3.15}, "principal_values_in_HSE06_MHz": [-64.2, -52.4, -52.1], "axis_of_b_in_HSE06": "-0.43 0.60 0.67", "quadrupole_coupling_eQVzz/h_MHz": {"HSE06": -0.73, "DD-PBE0": -0.71, "r²SCAN": -0.7, "PBEsol": -0.81}, "η_in_HSE06": 0.83}, {"nucleus": "²⁷Al", "count": 2, "place_Å": "2.18 2.92 -2.35", "from_the_nearest_atom_with_the_most_spin_Å": 4.1, "neighbours": "6 O at 1.82 to 2.01 Å", "spin_on_each_atom": {"HSE06": 0.007, "DD-PBE0": 0.006, "r²SCAN": 0.007, "PBEsol": 0.008}, "spin_in_its_sphere_in_HSE06": {"s": 0.004, "p": 0.002, "d": 0.001}, "isotropic_a_MHz": {"HSE06": 39.8, "DD-PBE0": 35.7, "r²SCAN": 42.6, "PBEsol": 53.0}, "axial_b_MHz": {"HSE06": 1.29, "DD-PBE0": 1.34, "r²SCAN": 1.24, "PBEsol": 0.95}, "principal_values_in_HSE06_MHz": [42.4, 38.5, 38.5], "axis_of_b_in_HSE06": "0.14 0.82 -0.56", "quadrupole_coupling_eQVzz/h_MHz": {"HSE06": -4.11, "DD-PBE0": -4.2, "r²SCAN": -3.85, "PBEsol": -3.61}, "η_in_HSE06": 0.68}], "agreement_between_methods": {"about": "Each is against HSE06. The overlap is 1 − Σ|s − s′|/Σ(|s| + |s′|) over all atoms, and is 1 where their spins are the same. The counts and the mean are over the shells above that have a principal value of 5 MHz or more in HSE06, and the mean is of the changes' sizes, in the principal value whose axis lies nearest to that of HSE06's largest.", "DD-PBE0": {"overlap_of_the_atoms'_spins": 0.98, "shells_with_the_same_sign_of_a": "8 of 8", "same_strongest_shell": true, "mean_change_in_the_largest_principal_value_percent": 3}, "r²SCAN": {"overlap_of_the_atoms'_spins": 0.97, "shells_with_the_same_sign_of_a": "7 of 8", "same_strongest_shell": true, "mean_change_in_the_largest_principal_value_percent": 4}, "PBEsol": {"overlap_of_the_atoms'_spins": 0.84, "shells_with_the_same_sign_of_a": "7 of 8", "same_strongest_shell": true, "mean_change_in_the_largest_principal_value_percent": 10}}, "host_crystal": {"space_group": "C2/m", "primitive_cell_Å": ["0.0000 2.9100 0.0000", "-1.3533 0.0000 5.4554", "5.9045 -1.4550 -0.0128"], "supercell_matrix": [[4, -1, 0], [1, -1, -2], [3, 2, 1]], "nearest_image_Å": 12.9}, "run_times": ["a rough start in PBEsol or PBEsol+U, an HSE06 relaxation, and the couplings in HSE06 and then in the three other methods, in VASP (191 atoms): 7,230 s on 16 vCPUs (Intel Xeon)."]}